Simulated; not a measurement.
{"formula": "K4BaU3O12", "space_group": "Im-3m", "property": "effective masses", "method": {"name": "r²SCAN without spin–orbit coupling or phonons, as the bare bands' conductivity masses, averaged over each edge's carriers at 300 K", "program": "The DFT code and BoltzTraP2 26.3.1"}, "notes": ["The distance to the next band is the least at one k-point, among the states within 0.1 eV of the edge.", "A density-of-states mass gives the effective density of states at 300 K, and can lie under the conductivity mass where a band isn't parabolic.", "Values are capped at 50 mₑ. A heavier mass is only rough, and the interpolation's noise can make it far too light.", "In reality an actinide's 5f bands are much changed by spin–orbit coupling and by correlation, which are left out, so the figures for any edge that is made of them are only a rough guide.", "The remaining notes are on the crystal's structure and ground state.", "A real form can lie above another if it is made at high pressure or temperature. DFT can also misrank two forms, as r²SCAN puts rutile above anatase, and hcp Co above bcc.", "Where empty 5f levels set the gap, that in r²SCAN can be far narrower than a hybrid functional's, and we haven't tested it against measurement.", "With spin–orbit coupling a gap in r²SCAN is usually too narrow, so it needn't be nearer the real one than the gap without."], "caution": "Some of these results are doubtful; see the notes after them.", "values": {"electron_mass_mₑ": "over 50", "electron_density_of_states_mass_mₑ": 21, "effective_density_of_conduction_states_at_300_K_per_cm3": 2.3e+21, "conduction_bottom_at": "H", "distance_to_the_next_conduction_band_eV": 0.0, "hole_mass_mₑ": 1.8, "hole_density_of_states_mass_mₑ": 5.3, "effective_density_of_valence_states_at_300_K_per_cm3": 3e+20, "valence_top_at": "Γ", "distance_to_the_next_valence_band_eV": 0.0}, "structure": {"cell": {"a": 8.825}, "sites": [["K", "8c", 0.25, 0.25, 0.25], ["Ba", "2a", 0, 0, 0], ["U", "6b", 0, 0.5, 0.5], ["O", "12d", 0.25, 0, 0.5], ["O", "12e", 0.2841, 0, 0]], "relaxed_in": "r²SCAN", "starting_structure": "a calculated one from the Materials Project"}, "ground_state": {"method": "r²SCAN", "program": "dft", "energy_above_hull_meV_per_atom": 35, "magnetic_order": "none"}, "notes_on_the_results": {"notes": ["Electrons, whose edge lies at H: 74 mₑ in all directions. Their density-of-states mass, with all bands and valleys, is 20.6 mₑ. At the edge's own wavevector, the next band lies 0.06 eV higher. Among the states within 0.1 eV of the edge, that vertical distance falls to zero.", "Three bands meet at the valence top.", "HSE06 puts the conduction bottom at Γ, so the electrons' masses may differ from these.", "The remaining notes are on the crystal's structure and ground state.", "Another structure of this formula, one from the Materials Project in space group R-3m, lies 27 meV per atom below the crystal."], "on_the_method": {"known_error": "We have no test on bands as narrow as its electrons', whose masses depend strongly on the functional, and whose real carriers often hop as small polarons."}}, "run_times": {"this_property": ["r²SCAN single point with band energies, 2 runs (20 atoms, 3×3×3 k-mesh): 10 s (bands at 1 k-point) and 17 s (bands at 16 k-points) on 4 vCPUs (AMD EPYC).", "r²SCAN single point with band energies, 5 runs (20 atoms, 3×3×3 k-mesh): from 11 s (bands at 73 k-points) to 41 s (bands at 320 k-points) on 16 vCPUs (AMD EPYC), summing to 1.9 min.", "BoltzTraP2, band interpolation and Boltzmann transport (20 atoms, 15 bands, 294 irreducible k-points): 14 s on 4 vCPUs (Intel Xeon).", "Together these used 34 vCPU-minutes."]}}